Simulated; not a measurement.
{"material": "GaN with Zn on 25% of the cation sites and Ge on 25% of the cation sites, stress-free", "series": ["GaN with 12 Zn on cation sites and 12 X on cation sites, in a cell of 48 formula units, stress-free: the element X changes", "GaN with 12 X on cation sites and 12 Ge on cation sites, in a cell of 48 formula units, stress-free: the element X changes", "GaN with n Zn on cation sites and n Ge on cation sites, in a cell of 48 formula units, stress-free: the number n changes"], "method": "Plane-wave PAW DFT in our DFT code, with static nuclei, in a neutral periodic cell of 48 formula units, Ga24Zn12Ge12N48. Structures were searched with the learned potential PET-MAD, which also proposed the steps, and relaxed on r²SCAN+rVV10's forces at the k-point (¼, ¼, ¼). Values in r²SCAN, PBEsol and LDA are each relaxed again in that functional, on its own lattice, and HSE06's are single points on the r²SCAN+rVV10 structures. Energies, gaps and charges are taken on four k-points that include Γ, after a search for lower electronic states, which also tries spin in the main method, and in the others if the gap is narrow. A gap is between the last filled and the first empty level there, a defect's included. The smooth cutoff is centred at 570 eV, or 510 eV in HSE06. The cell's size and c/a are free, and it keeps its hexagonal shape. The cations are in one fixed quasi-random arrangement. Coordinations are Hoppe's effective ones, with their weighted bond lengths. The dopants' and vacancies' sites aren't searched again in the reversed state, so it can differ in energy. Uniform reversal is a climbing elastic band on which the columns of atoms along c are held in step. The atoms are otherwise free. A barrier is its top over the starting state. That top wasn't tested for a second unstable direction, so a lower way may lie beside it. The polarisation is half the charge that a reversal moves along c, by Berry phases. Those phases, and the images' and the reversed state's energies, are at (¼, ¼, ¼). The steepest slope is the field along c at which the band's own path would run downhill throughout. Nothing is relaxed in a field, so it only estimates the intrinsic coercive field. Real films switch by nuclei and moving walls, at lower fields. The free path holds no atoms, and its barrier depends on the cell's size. It was searched with PET-MAD, on which its way between the saddles rests. The other methods have only the saddle that is highest in the main one.", "known_errors": ["The checks against measurements give mean differences, for r²SCAN+rVV10 unless another method is named. Our marks were set beforehand. A value's is in brackets, and changes between compositions or stresses have to be within 50% of their size, with 80% going the right way.", "The polarisation, against the remanent one of AlScN, AlBN, AlYN, AlGdN, GaScN and ZnMgO films: 7% off on 15 values (mark 10%); the changes are 37% off; 6 of 6 go the right way. This met our marks.", "The steepest slope of a uniform reversal's energy against its polarisation, in stress-free cells, against alloy films' coercive fields: 4.0 times as large on 9 values (mark 50%). This missed our marks. In clamped AlScN it's 6 times. Films switch by nuclei and moving walls.", "That slope's relative changes, against those of coercive fields: the changes are 39% off; 12 of 14 go the right way. This met our marks.", "Barriers have no measured values. Other dopants weren't checked, nor the effects of vacancies.", "VASP's r²SCAN+rVV10 differs by 1% on 6 barriers (of 228 meV per formula unit on average).", "In undoped crystals, on 24 barriers (of 409 meV per formula unit on average), the differences from the RPA are 3% for r²SCAN+rVV10, 4% for r²SCAN, 8% for PBEsol, 4% for LDA and 2% for HSE06.", "The free path is searched twice, the second time harder, and the lower sound one is kept. ", "Our DFT code warns that the Berry phases' mesh is coarse, but 2×2×4 k-points changed 7 polarisations by 0.2% at most.", "Another quasi-random arrangement of the dopants changed 12 uniform barriers by 4% on average, and 19 meV per formula unit at most."], "starting_state": {"r²SCAN+rVV10": {"a_A": 3.182, "c_A": 5.185, "c_over_a": 1.629, "mean_u": 0.3757, "least_and_most_buckling_of_a_column_A": [0.58, 0.73], "volume_per_cation_site_A3": 22.73, "by_element": {"Ga": {"coordination": 3.9, "bond_A": 1.94, "bader_charge_e": 1.67}, "Zn": {"coordination": 3.9, "bond_A": 2.012, "bader_charge_e": 1.13}, "Ge": {"coordination": 3.9, "bond_A": 1.87, "bader_charge_e": 2.06}, "N": {"coordination": 3.8, "bond_A": 1.933, "bader_charge_e": -1.63}}}, "gap_eV": {"r²SCAN+rVV10": 1.02, "HSE06": 1.97}}, "uniform_reversal": {"by the layered hexagonal structure": {"motion": "Each buckled layer flattens, and buckles the other way.", "barrier_meV_per_formula_unit": {"r²SCAN+rVV10": 457.6, "r²SCAN": 463.7, "PBEsol": 428.8, "LDA": 445.5, "HSE06": 461.4}, "polarisation_uC_per_cm2": {"r²SCAN+rVV10": 134.5, "r²SCAN": 133.8, "PBEsol": 134.1, "LDA": 137.0}, "steepest_slope_as_a_field_there_and_back_MV_per_cm": {"r²SCAN+rVV10": [40.7, 39.7], "r²SCAN": [39.9, 38.8], "PBEsol": [38.2, 36.9], "LDA": [40.5, 38.7]}, "reversed_state's_energy_meV_per_formula_unit": {"r²SCAN+rVV10": 9.4, "r²SCAN": 9.3, "PBEsol": 8.9, "LDA": 9.1}, "r²SCAN+rVV10": {"anions'_mean_travel_against_the_cations_A": 1.288, "effective_charge_of_an_anion_over_that_travel_e": -2.96, "images": {"charge_switched_uC_per_cm2": [0.0, 6.2, 17.2, 35.8, 63.0, 96.5, 134.2, 172.2, 205.8, 233.0, 251.8, 262.7, 269.0], "energy_meV_per_formula_unit": [0.0, 23.4, 87.0, 186.3, 310.9, 416.9, 458.3, 416.6, 312.0, 190.6, 93.8, 32.2, 9.4], "largest_force_left_eV_per_A": 0.07}}, "top": {"r²SCAN+rVV10": {"a_A": 3.306, "c_A": 4.708, "c_over_a": 1.424, "mean_u": 0.4998, "least_and_most_buckling_of_a_column_A": [-0.01, 0.01], "volume_per_cation_site_A3": 22.28, "by_element": {"Ga": {"coordination": 3.5, "bond_A": 1.938, "bader_charge_e": 1.7}, "Zn": {"coordination": 3.5, "bond_A": 2.003, "bader_charge_e": 1.15}, "Ge": {"coordination": 3.7, "bond_A": 1.889, "bader_charge_e": 2.08}, "N": {"coordination": 3.5, "bond_A": 1.936, "bader_charge_e": -1.66}}}, "gap_eV": {"r²SCAN+rVV10": 0.74, "HSE06": 1.64}}}}, "lowest_free_path_found": {"search": "PET-MAD relaxed 10 paths, towards 1 reversed state. The one that was kept, by its r²SCAN+rVV10 top, began as the route by the layered hexagonal structure, taken by single columns. It has 16 high summits in PET-MAD, of which r²SCAN+rVV10 refined 1.", "barrier_meV_per_formula_unit": {"r²SCAN+rVV10": 116.0, "r²SCAN": 111.2, "PBEsol": 108.5, "LDA": 115.2, "HSE06": 108.5}, "r²SCAN+rVV10": {"barrier_eV_per_cell": 5.57, "barrier_over_the_lowest_uniform_one": 0.25, "columns_at_the_top": {"under a fifth of the way": 4, "on their way": 2, "over four fifths of the way": 18}}, "top": {"r²SCAN+rVV10": {"a_A": 3.198, "c_A": 5.233, "c_over_a": 1.637, "mean_u": 0.5714, "least_and_most_buckling_of_a_column_A": [-0.72, 0.76], "volume_per_cation_site_A3": 23.17, "by_element": {"Ga": {"coordination": 3.8, "bond_A": 1.937, "bader_charge_e": 1.67}, "Zn": {"coordination": 3.7, "bond_A": 2.002, "bader_charge_e": 1.12}, "Ge": {"coordination": 3.8, "bond_A": 1.869, "bader_charge_e": 2.07}, "N": {"coordination": 3.8, "bond_A": 1.929, "bader_charge_e": -1.64}}}, "gap_eV": {"r²SCAN+rVV10": 1.02, "HSE06": 1.96}}}, "changes": {"from": "GaN, stress-free", "the barrier to uniform reversal by the layered hexagonal structure, in meV per formula unit": {"r²SCAN+rVV10": -32.6, "r²SCAN": -31.7, "PBEsol": -39.3, "LDA": -41.5, "HSE06": -28.3, "methods_agree_on_the_sign": "yes"}, "the barrier on the lowest free path found, in meV per formula unit": {"r²SCAN+rVV10": -10.2, "r²SCAN": -8.8, "PBEsol": -10.0, "LDA": -11.4, "HSE06": -7.9, "methods_agree_on_the_sign": "yes"}, "the polarisation that reverses by the layered hexagonal structure, in μC/cm²": {"r²SCAN+rVV10": 0.3, "r²SCAN": 0.3, "PBEsol": 0.4, "LDA": 0.4, "methods_agree_on_the_sign": "too close to tell"}}, "r²SCAN+rVV10_structure_at_the_top_by_the_layered_hexagonal_structure": {"cell_A": [[9.918, 0.0, 0.0], [0.0, 11.452, 0.0], [0.0, 0.0, 9.415]], "fractional_positions": {"Ga": "0.0025 0.9992 0.9834; 0.1681 0.2496 0.9813; 0.9990 0.9980 0.4510; 0.1676 0.2490 0.4540; 0.0036 0.1657 0.7169; 0.1661 0.4121 0.7191; 0.9995 0.6676 0.2184; 0.0039 0.5006 0.4631; 0.9952 0.6645 0.7194; 0.3359 0.1631 0.2233; 0.5004 0.4162 0.2180; 0.4960 0.2497 0.4875; 0.4967 0.9198 0.2079; 0.5020 0.9236 0.7316; 0.8378 0.2483 0.9690; 0.6677 0.9983 0.4674; 0.8359 0.2470 0.4681; 0.6710 0.1650 0.7222; 0.8358 0.4145 0.7147; 0.6636 0.4952 0.9520; 0.8274 0.9189 0.2028; 0.6631 0.5000 0.4864; 0.8312 0.7558 0.4678; 0.6753 0.6696 0.7290", "Zn": "0.0007 0.1656 0.2184; 0.1720 0.4170 0.2135; 0.1715 0.9143 0.2202; 0.1664 0.9246 0.7176; 0.3299 0.0014 0.9619; 0.3328 0.9991 0.4762; 0.3289 0.1634 0.7143; 0.4979 0.4155 0.7229; 0.3328 0.4979 0.9593; 0.3333 0.6590 0.7266; 0.6664 0.0026 0.9702; 0.8350 0.7506 0.9695", "Ge": "0.0031 0.4983 0.9723; 0.1668 0.7530 0.9494; 0.1652 0.7542 0.4903; 0.4973 0.2505 0.9568; 0.4982 0.7505 0.9530; 0.3321 0.6657 0.2176; 0.3336 0.4980 0.4751; 0.5010 0.7528 0.4886; 0.6619 0.1713 0.2190; 0.8284 0.4196 0.2209; 0.6632 0.6652 0.2119; 0.8374 0.9221 0.7311", "N": "0.9916 0.9939 0.2153; 0.1703 0.2495 0.2183; 0.0003 0.1653 0.4767; 0.1662 0.4208 0.4729; 0.9920 0.0014 0.7184; 0.1633 0.2511 0.7168; 0.0012 0.1660 0.9586; 0.1610 0.4190 0.9586; 0.9890 0.5005 0.2016; 0.1701 0.7379 0.2250; 0.0031 0.6672 0.4670; 0.1601 0.9083 0.4680; 0.9954 0.4998 0.7341; 0.1619 0.7429 0.7154; 0.0095 0.6625 0.9705; 0.1606 0.9061 0.9698; 0.3383 0.9994 0.2171; 0.5049 0.2514 0.2069; 0.3361 0.1723 0.4537; 0.5002 0.4168 0.4556; 0.3404 0.9964 0.7208; 0.5093 0.2466 0.7384; 0.3387 0.1751 0.9843; 0.5015 0.4137 0.9840; 0.3402 0.5081 0.2495; 0.5000 0.7447 0.2157; 0.3358 0.6739 0.4568; 0.5067 0.9059 0.4662; 0.3308 0.4960 0.6846; 0.5076 0.7495 0.7278; 0.3324 0.6728 0.9855; 0.5046 0.9053 0.9724; 0.6655 0.0064 0.2312; 0.8233 0.2581 0.2200; 0.6640 0.1696 0.4543; 0.8341 0.4205 0.4528; 0.6729 0.0000 0.7060; 0.8322 0.2521 0.7169; 0.6644 0.1744 0.9868; 0.8355 0.4201 0.9831; 0.6696 0.5049 0.2202; 0.8237 0.7484 0.2304; 0.6581 0.6671 0.4591; 0.8336 0.9179 0.4809; 0.6749 0.5048 0.7186; 0.8343 0.7559 0.7065; 0.6562 0.6626 0.9809; 0.8359 0.9179 0.9527"}}, "run_times": ["one route's r²SCAN+rVV10 relaxations and elastic bands in our DFT code, with starts and steps from PET-MAD (96 atoms): 1,029 s on 8 vCPUs (AMD EPYC 9755).", "a search for paths with PET-MAD, and its r²SCAN+rVV10 saddles in our DFT code, 2 runs (96 atoms): 2,897 to 4,812 s each on 16 vCPUs (Intel Xeon 6975P-C, Intel Xeon Platinum 8259CL).", "r²SCAN+rVV10 single points in our DFT code, with a search for lower electronic states and Bader charges (96 atoms): 906 s on 8 vCPUs (AMD EPYC 9755).", "the phases, bands and saddle relaxed again in r²SCAN, in our DFT code, with steps from PET-MAD (96 atoms): 987 s on 8 vCPUs (Intel Xeon 6975P-C).", "r²SCAN single points in our DFT code, with a search for lower electronic states (96 atoms): 181 s on 8 vCPUs (AMD EPYC 9755).", "the phases, bands and saddle relaxed again in PBEsol, in our DFT code, with steps from PET-MAD (96 atoms): 854 s on 8 vCPUs (AMD EPYC 9755).", "PBEsol single points in our DFT code, with a search for lower electronic states (96 atoms): 894 s on 8 vCPUs (AMD EPYC 9755).", "the phases, bands and saddle relaxed again in LDA, in our DFT code, with steps from PET-MAD (96 atoms): 615 s on 8 vCPUs (AMD EPYC 9755).", "LDA single points in our DFT code, with a search for lower electronic states (96 atoms): 346 s on 8 vCPUs (AMD EPYC 9755).", "HSE06 single points in our DFT code, with a search for lower electronic states (96 atoms): 141 s on one H100.", "r²SCAN+rVV10 single points in our DFT code, with a search for lower electronic states and Berry phases (96 atoms): 192 s on 8 vCPUs (AMD EPYC 9755).", "r²SCAN single points in our DFT code, with a search for lower electronic states and Berry phases (96 atoms): 246 s on 8 vCPUs (AMD EPYC 9755).", "PBEsol single points in our DFT code, with a search for lower electronic states and Berry phases (96 atoms): 153 s on 8 vCPUs (AMD EPYC 9755).", "LDA single points in our DFT code, with a search for lower electronic states and Berry phases (96 atoms): 159 s on 8 vCPUs (AMD EPYC 9755)."]}